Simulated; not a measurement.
{"material": "In on CdTe(001)", "family": "semiconductors under one contact", "design": {"semiconductor": "CdTe", "face": "(001)", "contact": "In"}, "name": "In on CdTe(001)", "semiconductor": "CdTe", "semiconductor_face": "(001)", "contact": "In", "contact_structure": "body-centred tetragonal", "contact_space_group": "I4/mmm", "spin": "none, so any magnetic order is left out", "terminating_element": null, "segregated_element": null, "method": "Periodic cells of alternating semiconductor and contact, each with two interfaces and its own orientation of the contact, which takes the strain. The learned potential PET-MAD chose each cell's endings and arrangement. Our DFT code then relaxed all but the semiconductor's middle in r²SCAN (PAW, 480 eV). A barrier joins r²SCAN's Fermi level to the bulk's HSE06 band edges through the electrostatic potential in that middle, with spin–orbit coupling in the valence edge. It and the interface energy are means of the cell's two interfaces. The interface energy is against the bulk semiconductor and the strained contact, whose strain energy is the learned potential's, at the chemical potentials given, which are in the middle of any range that is left free, and against the pure element for any added atoms. That with no reservoir has each cell at the potentials that favour it least, of those that the two crystals allow. A relaxation has settled once its forces are under 0.12 eV/Å and the next step promises under 0.03 eV, or once they are under 0.35 eV/Å and two steps have gained under 0.03 eV.", "check_against_measurements": {"summary": "The calculated electron barriers were compared with 84 published values, for cleanly laid metals and a few silicides on 16 semiconductors, and their difference between two semiconductors under one contact was 0.42 eV off (root mean square), or 0.38 eV without two partly finished cases. Diamond, SiC, GaN and ZnO were then set aside, as their barriers had been 0.6 to 1.2 eV off in separate checks of changing the contact, and on the other eleven it was 0.30 eV off, against 0.58 eV for predicting none, with barriers that were 0.16 eV too low on average, and nearly 0.4 eV on ZnS, ZnTe and CdTe. The difference between two contacts on one III–V crystal was worse than predicting none, and so was that between two nitrides or other such compounds on Si or Ge. On Ge, counting a later comparison, six of the seven contacts that were calculated under 0.35 eV measure 0.49 to 0.60. The ordered alloys, InAs, GaSb, AlSb, AlP, BP, BAs, BeTe, CdSe, the polar faces of CdS, compound contacts on any of these but Si and Ge, hole barriers, interface energies and the effect of changing the face are unchecked.", "properties": {"electron barrier": {"bar": "missed, with an error in a change of 0.42 eV, against a bar of 0.40 and 1.50 for predicting no change, once two partly finished cases are counted", "least_change_taken_as_resolved": "0.45 eV"}}, "failed": {"a barrier's change between two contacts on one III–V crystal": "an error in a change of 0.22 eV, against a bar of 0.40 and 0.17 for predicting no change", "a barrier's change between two nitrides or other such compounds on Si or Ge": "an error in a change of 0.36 eV, against a bar of 0.40 and 0.26 for predicting no change"}}, "notes": ["every interface is clean and at 0 K; the search lets the outer 3 to 4 Å of each crystal mix, which for a reactive metal can take up most or all of the contact, as that may be only 11 Å thick", "the search is short and can miss the lowest arrangement, and the barriers have no image lowering or band bending", "the k-mesh is shifted to leave out the zone's centre, so states at a band's very edge aren't sampled; a negative barrier means that the Fermi level lies in the band, and its size is rough", "VASP supplied the band edges' small steps from the k-mesh to the true extrema, and the spin–orbit shift"], "caution": "Some of these results are doubtful; see the notes after them.", "electron_barrier_eV": 0.23, "hole_barrier_eV": 1.02, "hse06_band_gap_eV": 1.24, "interface_energy_J_per_m2": 0.13, "interface_energy_with_no_reservoir_J_per_m2": 0.47, "values_are": "means over the cells", "cells_without_a_result": 0, "barrier_standard_error_eV": 0.15, "barrier_standard_error_is": "from these cells' scatter", "chemical_potentials_against_the_elements_eV": {"Cd": -0.57, "Te": -0.57, "In": 0.0}, "cells": [{"contact_face": "(001)", "contact_strains_percent": [1.2, 1.2], "area_angstrom2": 43.0, "formula": "Cd14In24Te17", "electron_barrier_eV": 0.08, "hole_barrier_eV": 1.16, "interface_energy_J_per_m2": 0.11, "k_mesh": [4, 4, 1], "largest_force_eV_per_angstrom": 0.076, "relaxation_settled": true, "thickest_mixed_layer_angstrom": 1.3, "contact_atoms": 24, "contact_atoms_over_3.6_angstrom_from_the_semiconductors": 17, "structure_from_the_learned_potential": {"lattice_angstrom": [[4.639, 4.639, 0.0], [-4.639, 4.639, 0.0], [0.119, 4.437, 41.995]], "species": ["In", "In", "In", "In", "In", "In", "In", "In", "Te", "Te", "Cd", "Cd", "Te", "Te", "Cd", "Cd", "Te", "Te", "Cd", "Cd", "Te", "Te", "Cd", "Cd", "Te", "Te", "Cd", "Cd", "Te", "Te", "Cd", "Cd", "Te", "Te", "Cd", "Cd", "Te", "Te", "In", "In", "Te", "In", "In", "In", "In", "In", "In", "In", "In", "In", "In", "In", "In", "In", "In"], "cartesian_positions_angstrom": [[2.315, 6.931, -17.088], [2.318, 2.359, -17.093], [-0.005, 4.637, -16.892], [4.626, 4.637, -16.951], [0.01, 6.97, -14.986], [0.01, 2.297, -14.988], [-2.31, 6.948, -13.311], [2.33, 6.958, -13.311], [-2.3, 4.638, -11.477], [2.334, 4.637, -11.483], [4.655, 4.642, -9.808], [0.02, 4.642, -9.803], [0.012, 2.322, -8.198], [0.012, 6.963, -8.198], [-2.305, 2.319, -6.534], [2.334, 2.319, -6.534], [-2.32, 4.639, -4.92], [2.32, 4.639, -4.92], [4.639, 4.639, -3.28], [0.0, 4.639, -3.28], [0.0, 2.32, -1.64], [0.0, 6.959, -1.64], [2.32, 6.959, 0.0], [2.32, 2.32, 0.0], [-2.32, 4.639, 1.64], [2.32, 4.639, 1.64], [4.639, 4.639, 3.28], [0.0, 4.639, 3.28], [0.0, 2.32, 4.92], [0.0, 6.959, 4.92], [2.321, 6.972, 6.534], [2.32, 2.315, 6.533], [2.262, 4.644, 8.184], [-2.269, 4.645, 8.21], [-0.014, 9.282, 9.693], [0.018, 4.64, 9.92], [-0.042, 7.055, 11.468], [-0.068, 2.233, 11.467], [-2.404, 6.788, 13.271], [-2.406, 2.548, 13.348], [1.521, 4.643, 14.585], [-1.573, 4.719, 15.073], [-0.057, 9.095, 15.582], [0.025, 6.738, 17.556], [0.072, 2.098, 17.618], [2.217, 4.421, 17.757], [-2.146, 4.372, 17.936], [2.429, 6.684, 20.106], [0.095, 9.055, 20.078], [0.124, 4.419, 20.201], [-2.195, 6.763, 20.09], [0.111, 6.751, 22.474], [2.467, 4.44, 22.76], [-2.267, 4.449, 22.628], [0.108, 2.13, 22.469]]}, "structure_relaxed_in_r2scan": {"lattice_angstrom": [[4.639, 4.639, 0.0], [-4.639, 4.639, 0.0], [0.244, 4.416, 41.907]], "species": ["In", "In", "In", "In", "In", "In", "In", "In", "Te", "Te", "Cd", "Cd", "Te", "Te", "Cd", "Cd", "Te", "Te", "Cd", "Cd", "Te", "Te", "Cd", "Cd", "Te", "Te", "Cd", "Cd", "Te", "Te", "Cd", "Cd", "Te", "Te", "Cd", "Cd", "Te", "Te", "In", "In", "Te", "In", "In", "In", "In", "In", "In", "In", "In", "In", "In", "In", "In", "In", "In"], "cartesian_positions_angstrom": [[2.36, 6.818, -17.249], [2.344, 2.4, -17.269], [0.068, 4.631, -16.792], [4.753, 4.637, -16.879], [0.008, 6.966, -15.037], [0.014, 2.31, -15.037], [-2.304, 6.981, -13.312], [2.333, 6.944, -13.321], [-2.321, 4.64, -11.506], [2.298, 4.645, -11.462], [4.637, 4.642, -9.838], [-0.024, 4.641, -9.814], [-0.001, 2.316, -8.188], [-0.002, 6.966, -8.189], [-2.32, 2.318, -6.554], [2.319, 2.321, -6.554], [-2.32, 4.639, -4.92], [2.32, 4.639, -4.92], [4.639, 4.639, -3.28], [0.0, 4.639, -3.28], [0.0, 2.32, -1.64], [0.0, 6.959, -1.64], [2.32, 6.959, 0.0], [2.32, 2.32, 0.0], [-2.32, 4.639, 1.64], [2.32, 4.639, 1.64], [4.639, 4.639, 3.28], [0.0, 4.639, 3.28], [0.0, 2.32, 4.92], [0.0, 6.959, 4.92], [2.318, 6.993, 6.557], [2.32, 2.315, 6.557], [2.269, 4.655, 8.164], [-2.269, 4.656, 8.214], [-0.023, 9.308, 9.716], [0.037, 4.659, 9.938], [-0.016, 7.076, 11.454], [-0.049, 2.26, 11.473], [-2.366, 6.78, 13.268], [-2.38, 2.683, 13.383], [1.6, 4.69, 14.526], [-1.38, 4.824, 15.132], [-0.091, 9.051, 15.698], [-0.056, 6.743, 17.715], [0.067, 2.033, 17.771], [2.168, 4.435, 17.804], [-2.218, 4.315, 17.888], [2.386, 6.702, 20.203], [-0.113, 9.009, 20.044], [0.008, 4.411, 20.007], [-2.29, 6.681, 20.116], [0.194, 6.218, 22.533], [3.003, 4.397, 22.781], [-2.73, 4.361, 22.454], [0.258, 2.532, 22.55]]}}, {"contact_face": "(100)", "contact_strains_percent": [1.2, -1.6], "area_angstrom2": 64.6, "formula": "Cd21In29Te26", "electron_barrier_eV": 0.37, "hole_barrier_eV": 0.87, "interface_energy_J_per_m2": 0.15, "k_mesh": [4, 4, 1], "largest_force_eV_per_angstrom": 0.1, "relaxation_settled": true, "thickest_mixed_layer_angstrom": 2.7, "contact_atoms": 29, "contact_atoms_over_3.6_angstrom_from_the_semiconductors": 14, "structure_from_the_learned_potential": {"lattice_angstrom": [[4.639, 4.639, 0.0], [-9.278, 4.639, 0.0], [-3.444, 5.999, 39.259]], "species": ["In", "In", "In", "In", "In", "In", "Te", "In", "In", "In", "In", "In", "In", "Te", "Te", "Te", "Cd", "Cd", "Cd", "Te", "Te", "Te", "Cd", "Cd", "Cd", "Te", "Te", "Te", "Cd", "Cd", "Cd", "Te", "Te", "Te", "Cd", "Cd", "Cd", "Te", "Te", "Te", "Cd", "Cd", "Cd", "Te", "Te", "Te", "Cd", "Cd", "Cd", "Te", "Te", "Te", "Cd", "Cd", "Cd", "Te", "Te", "Te", "In", "In", "In", "In", "In", "Te", "In", "In", "In", "In", "In", "In", "In", "In", "In", "In", "In", "In"], "cartesian_positions_angstrom": [[-5.023, 4.506, -20.212], [-1.603, 3.998, -20.227], [-6.12, 5.988, -17.76], [-2.33, 2.15, -17.412], [-4.166, 9.397, -16.934], [-3.324, 7.044, -15.245], [0.576, 4.641, -15.7], [-4.4, 4.198, -15.278], [-0.653, 2.094, -14.849], [-7.03, 5.514, -14.386], [3.083, 3.692, -14.348], [-2.964, 2.49, -13.13], [-1.368, 6.887, -13.084], [2.237, 4.68, -11.573], [-6.943, 4.599, -11.51], [-2.32, 4.69, -11.347], [-4.698, 9.289, -9.952], [-4.698, 4.718, -9.762], [0.026, 4.554, -9.757], [-4.627, 2.322, -8.217], [0.016, 2.242, -8.18], [-4.647, 7.041, -8.19], [-2.322, 2.32, -6.55], [-2.301, 6.959, -6.557], [2.334, 2.318, -6.532], [-2.32, 4.639, -4.92], [-6.959, 4.639, -4.92], [2.32, 4.639, -4.92], [0.0, 0.0, -3.28], [0.0, 4.639, -3.28], [-4.639, 4.639, -3.28], [0.0, 2.32, -1.64], [0.0, 6.959, -1.64], [-4.639, 6.959, -1.64], [-2.32, 6.959, 0.0], [2.32, 2.32, 0.0], [-2.32, 2.32, 0.0], [-6.959, 4.639, 1.64], [2.32, 4.639, 1.64], [-2.32, 4.639, 1.64], [0.0, 4.639, 3.28], [-4.639, 4.639, 3.28], [0.0, 0.0, 3.28], [0.0, 6.959, 4.92], [-4.639, 6.959, 4.92], [0.0, 2.32, 4.92], [2.317, 2.281, 6.552], [-2.315, 2.332, 6.54], [-2.317, 6.965, 6.544], [2.251, 4.638, 8.156], [-2.296, 4.646, 8.199], [-6.938, 4.614, 8.225], [-4.708, 9.206, 9.739], [-4.581, 4.612, 9.845], [-0.004, 4.681, 9.879], [-0.055, 2.259, 11.367], [-4.644, 6.953, 11.478], [-4.65, 2.343, 11.617], [-2.385, 8.149, 13.148], [-7.06, 6.518, 13.18], [-2.236, 2.425, 13.486], [-0.879, 5.002, 14.391], [2.211, 4.378, 14.706], [-4.414, 3.913, 15.456], [-3.277, 6.617, 15.448], [0.466, 1.018, 15.746], [-6.375, 4.841, 17.57], [0.282, 3.767, 17.016], [-5.555, 7.809, 17.006], [-2.64, 3.594, 17.85], [1.869, 2.779, 19.464], [-6.55, 1.874, 18.029], [2.821, 6.644, 21.4], [-4.422, 5.276, 19.959], [0.132, 4.235, 21.655], [-2.767, 9.104, 20.962]]}, "structure_relaxed_in_r2scan": {"lattice_angstrom": [[4.639, 4.639, 0.0], [-9.278, 4.639, 0.0], [-3.599, 6.064, 39.224]], "species": ["In", "In", "In", "In", "In", "In", "Te", "In", "In", "In", "In", "In", "In", "Te", "Te", "Te", "Cd", "Cd", "Cd", "Te", "Te", "Te", "Cd", "Cd", "Cd", "Te", "Te", "Te", "Cd", "Cd", "Cd", "Te", "Te", "Te", "Cd", "Cd", "Cd", "Te", "Te", "Te", "Cd", "Cd", "Cd", "Te", "Te", "Te", "Cd", "Cd", "Cd", "Te", "Te", "Te", "Cd", "Cd", "Cd", "Te", "Te", "Te", "In", "In", "In", "In", "In", "Te", "In", "In", "In", "In", "In", "In", "In", "In", "In", "In", "In", "In"], "cartesian_positions_angstrom": [[-4.836, 4.579, -19.84], [-1.713, 4.312, -20.493], [-5.648, 6.352, -17.471], [-1.781, 1.592, -17.867], [-3.644, 9.411, -17.357], [-3.371, 7.081, -15.466], [0.746, 4.615, -15.785], [-4.574, 4.28, -15.226], [-0.64, 2.017, -15.084], [-7.107, 5.477, -14.302], [3.113, 3.696, -14.199], [-3.016, 2.4, -13.281], [-1.506, 6.827, -13.116], [2.154, 4.714, -11.509], [-7.056, 4.524, -11.471], [-2.405, 4.608, -11.398], [-4.783, 9.308, -9.904], [-4.759, 4.711, -9.805], [-0.092, 4.585, -9.752], [-4.68, 2.336, -8.204], [-0.031, 2.275, -8.16], [-4.694, 7.017, -8.192], [-2.374, 2.32, -6.556], [-2.352, 6.96, -6.565], [2.294, 2.317, -6.54], [-2.32, 4.639, -4.92], [-6.959, 4.639, -4.92], [2.32, 4.639, -4.92], [0.0, 0.0, -3.28], [0.0, 4.639, -3.28], [-4.639, 4.639, -3.28], [0.0, 2.32, -1.64], [0.0, 6.959, -1.64], [-4.639, 6.959, -1.64], [-2.32, 6.959, 0.0], [2.32, 2.32, 0.0], [-2.32, 2.32, 0.0], [-6.959, 4.639, 1.64], [2.32, 4.639, 1.64], [-2.32, 4.639, 1.64], [0.0, 4.639, 3.28], [-4.639, 4.639, 3.28], [0.0, 0.0, 3.28], [0.0, 6.959, 4.92], [-4.639, 6.959, 4.92], [0.0, 2.32, 4.92], [2.313, 2.271, 6.564], [-2.314, 2.33, 6.555], [-2.317, 6.961, 6.554], [2.276, 4.627, 8.151], [-2.302, 4.646, 8.201], [-6.938, 4.606, 8.226], [-4.701, 9.135, 9.77], [-4.593, 4.643, 9.859], [0.009, 4.704, 9.862], [0.002, 2.249, 11.298], [-4.609, 6.932, 11.559], [-4.598, 2.35, 11.598], [-2.306, 8.118, 13.256], [-7.073, 6.515, 13.203], [-2.112, 2.479, 13.426], [-0.88, 5.092, 14.315], [2.218, 4.448, 14.656], [-4.429, 3.99, 15.41], [-3.196, 6.72, 15.766], [0.302, 1.152, 15.712], [-6.523, 4.877, 17.29], [0.304, 4.021, 16.997], [-5.711, 7.908, 17.084], [-2.616, 3.632, 17.708], [1.632, 2.945, 19.476], [-6.586, 2.035, 18.599], [3.057, 6.004, 21.624], [-4.458, 5.228, 19.583], [0.21, 3.8, 21.936], [-2.657, 9.239, 20.65]]}}], "notes_on_the_results": {"notes": ["in cells 1 and 2 the two interfaces together are rich in the semiconductor's anions, as the search could choose among a face's endings and add atoms; a real contact with fewer to draw on could have another barrier", "at electron barriers under 0.12 eV the Fermi level is inside r²SCAN's own conduction band, whose electrons may hold the barrier up", "in 1 of its 2 cells the two crystals have mixed, so the interface isn't abrupt: the barrier there is that of the mixed layer found, and not of the contact's own crystal and face, and the interface energy includes the heat of that reaction, as far as this thin cell and short search let it go", "the search could add or remove atoms at the chemical potentials given, as if from a reservoir, and the interface energy includes what that gained; had the two crystals been their only source, with pure elements left over, the same cells would give 0.47 J/m², or less if those elements reacted in turn", "in cell 2 the thin contact has sheared, changed its structure or lost its order, as most atoms in its middle have left its crystal's sites, and the interface energy includes what that gained", "the learned potential has this contact's own cell up to 4% from r²SCAN's, so its choice of cells, and the strain energy that the interface energy rests on, are less sure", "the calculated gap is 0.2 to 0.4 eV narrower than the measured one"]}, "run_times": ["structure search with the learned potential PET-MAD, 2 runs (55 to 76 atoms): 271 to 319 s each on 16 vCPUs (Intel Xeon).", "r²SCAN relaxation in our DFT code, 2 runs (55 to 76 atoms): 115 to 215 s each on 16 vCPUs (Intel Xeon).", "r²SCAN single point in our DFT code (55 atoms): 126 s on 16 vCPUs (AMD EPYC).", "r²SCAN single point in our DFT code (76 atoms): 120 s on 16 vCPUs (AMD EPYC)."]}